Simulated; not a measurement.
{"formula": "Ca5(BO3)3F", "space_group": "Cm", "property": "point defect", "of": {"defect": "interstitial F"}, "method": {"name": "r²SCAN supercell at one k-point, searched from several starting structures in PBEsol, corrected for its size, and set against HSE06's band edges", "program": "VASP 6.6.1, with our DFT code for the band edges and the permittivity, and pydefect 0.10.1 for the correction", "known_error": "This sort of defect wasn't checked systematically, but donors' levels deeper than 0.1 eV were 0.4 eV from measured ones on average, and anion vacancies' 0.6 eV, and localised holes were up to 0.8 eV too deep; formation energies were 0.5 eV off for Schottky and Frenkel pairs, nearly all in halides, and a like calculation of neutral oxygen vacancies was 0.8 eV off."}, "notes": ["Charges from +1 to −1 were calculated, in a supercell of 72 atoms whose images lie 9.7 Å apart. There, at one mean-value k-point, away from Γ, VASP relaxed nine defect structures with PBEsol, and then, with r²SCAN, the best at each charge that the defect held. A relaxation stops, often at its first step in the second functional, once it is predicted to gain under 4 meV more in the first or 8 meV in the second, and that gain is counted. One that runs out of steps may have up to 50 meV left. The size correction (after Kumagai and Oba) uses a static permittivity of 7.2 to 14.9 by axis.", "Only its likeliest places were calculated, so a lower one may have been missed. Only the nearest neighbours are listed, so longer bonds may be left out. HSE06 often makes so wide a gap too narrow, by a few tenths of an eV or, in the widest, by over 2 eV, so levels may lie further from one edge or both than is given, and one just inside the true gap may be missed. The edges' error also passes into the formation energies of charged states, and of those with a shallow or localised carrier.", "The remaining notes are on the crystal's structure and ground state.", "The gap in r²SCAN is typically 20 to 30% too narrow, by our tests."], "caution": "Some of these results are doubtful; see the notes after them.", "values": {"host_band_gap_eV": 6.04, "stable_charges": [0, -1], "further_charges_may_be_stable": true, "transition_levels": [{"charges": "0/-1", "above_valence_band_eV": 1.61, "below_conduction_band_eV": 4.44, "kind": "hole localised at the defect"}], "formation_energy_with_fermi_level_at_valence_band_top_eV": {"0": 1.99, "-1": 3.59}, "formation_energy_with_fermi_level_in_mid_gap_eV": 0.57, "growth_for_these_energies": {"favours_the_defect": "most", "chemical_potentials_from_elements_at_0_K_eV": {"F": -3.41}, "in_equilibrium_with": ["O₂ gas at 1000 K and 1 bar", "solid CaF₂ from the Materials Project", "solid Ca₃(BO₃)₂ from the Materials Project", "solid Ca₂B₂O₅ from the Materials Project"]}, "opposite_growth": {"chemical_potentials_from_elements_at_0_K_eV": {"F": -5.6}, "in_equilibrium_with": ["solid CaF₂ from the Materials Project", "solid Ca₃(BO₃)₂ from the Materials Project", "solid CaB₆ from the Materials Project", "solid CaO from the Materials Project"], "adds_to_formation_energy_eV": 2.19}, "unpaired_electrons": {"0": 1, "-1": 0}, "capture_of_a_carrier": {"charge_before": 0, "captures": "electron", "zero_phonon_line_eV": 4.44, "relaxation_energy_eV": 2.12, "mean_phonon_energy_meV": 70, "huang_rhys_factor": null, "classical_barrier_to_nonradiative_capture_eV": 0.63, "emission_peak_if_radiative_eV": 2.31, "emission_width_at_300_K_eV": 0.97}}, "structure": {"cell": {"a": 8.122, "b": 16.041, "c": 3.534, "beta": 100.77}, "sites": [["Ca", "2a", 0, 0, 0], ["Ca", "4b", 0.112, 0.3824, 0.2933], ["Ca", "4b", 0.235, 0.1783, 0.6357], ["B", "2a", 0.3542, 0, 0.6758], ["B", "4b", 0.4194, 0.304, 0.0495], ["O", "2a", 0.1822, 0, 0.5869], ["O", "4b", 0.0569, 0.1453, 0.06], ["O", "4b", 0.2639, 0.3272, 0.8476], ["O", "4b", 0.4321, 0.2282, 0.2368], ["O", "4b", 0.4413, 0.0742, 0.7212], ["F", "2a", 0.7952, 0, 0.3928]], "relaxed_in": "r²SCAN", "starting_structure": "a measured one from the Crystallography Open Database"}, "ground_state": {"method": "r²SCAN", "program": "our DFT code", "energy_above_hull_meV_per_atom": 4, "magnetic_order": "none"}, "notes_on_the_results": {"notes": ["Aligned by the mean electrostatic potential, HSE06's valence-band top lies 0.81 eV below r²SCAN's, and its conduction-band bottom 0.34 eV above r²SCAN's, whose gap is 4.90 eV with the supercell's settings. Unless it is said below, a deep level stays put while those edges move, so its depth changes by that edge's shift.", "At the level (0/−1) the hole is localised on a pair of O that were 2.37 Å apart. Its energy is taken from the orbital that it empties, in the distorted cell with that orbital filled, since r²SCAN would spread it out, and moves with the valence-band top from r²SCAN to HSE06. It isn't known whether the defect can turn positive, since no starting structure put a second hole into the first one's distortion.", "At a charge of −1, it has 4 Ca at 2.30 to 2.47 Å, 2 B at 2.36 to 2.40 Å and 6 O at 2.44 to 2.71 Å. At a charge of 0 the defect has the localised hole. It is shared by two O, which close from 2.37 to 2.11 Å and hold 54% and 34% of its orbital. A bond forms between one B and one F, which close from 2.36 to 1.64 Å.", "These energies put the crystal 4 meV per atom above its competing phases of other formulas, which is within the functional's error, so it is taken as level with them, which narrows the chemical potentials' range or fixes them. From its element at 0 K, whatever else that would form, it costs 3.41 eV less.", "At a charge of 0 the defect can capture an electron from the conduction-band bottom, which frees 4.44 eV. The atoms then move, by 8.7 amu^½ Å in mass-weighted distance, and give 2.12 eV to phonons, so the emission peaks at 2.31 eV. Of that relaxation, 0.48 eV is the correction for the cell's size, mostly for the ions' polarisation beyond it. The motion and its forces are only those within the cell. By the forces that set off that motion, the phonons' mean energy is 70 meV, and so the Huang–Rhys factor is 30. That makes the band 0.91 eV wide at half its height in the cold, and 0.97 eV at 300 K. The two states' parabolas cross 0.63 eV up, which is the classical barrier to capture without light. Any error in HSE06's gap passes into these energies. Stiff modes rule the phonons' mean energy, and far softer ones the atoms' motion, so that Huang–Rhys factor can't be trusted. In our tests in GaN, this method's emission peaks were 0.15 to 0.9 eV too low.", "By this method a hole also traps itself in the perfect crystal, by 1.04 eV, so no more than the rest of its depth binds it to the defect.", "F₂ and O₂ are taken as no richer than at 1000 K and 1 bar, and all else is at 0 K. With the Fermi level less than 2.45 eV below the conduction-band bottom its energy is below zero, so it would form until it had pushed the Fermi level back."]}, "run_times": {"this_property": ["Our DFT code, r²SCAN single point (18 atoms, 48 k-points): 20 s on 4 vCPUs (Intel Xeon).", "Our DFT code, HSE06 single point with band energies (18 atoms, 24 k-points, bands at 1 k-point): 33 s on 16 vCPUs (AMD EPYC).", "Our DFT code, r²SCAN single point with band energies (18 atoms, 81 k-points, bands at 4 k-points): 35 s on 4 vCPUs (Intel Xeon).", "Our DFT code, r²SCAN DFPT Γ-point phonons, permittivity and Born charges with their ground state (18 atoms, 48 k-points, further k-points of its own for the field's response): 5 s on one H100 GPU.", "pydefect, finite-size charge corrections, 18 runs: 2 to 5 s each on 4 vCPUs, summing to 49 s.", "Its runs, timed or not, include those on the perfect crystal, and any on an element, but not those behind its hull of competing phases."]}}